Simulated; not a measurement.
{"formula": "AgScSe2", "space_group": "P2_12_12_1", "property": "phonon spectrum", "method": {"name": "harmonic phonons by finite displacements in r²SCAN", "program": "The DFT code for the forces and phonopy 4.13 for the dynamical matrices, with our own scripts for the force constants, their interpolation and the sums", "known_error": "In our tests of r²SCAN on insulators without moments, the highest optical frequency at Γ, without any longitudinal shift, was typically 1.3% from the measured one (91 crystals) and the entropy at 298 K 1.2% (62), with nine in ten within about 6 and 4%, but one soft polar mode was 30% too low. Those tests had phonopy's usual interpolation, and not this one, which hasn't been tested against measurement. It's least sure for the softest sound waves, which it can make too stiff or too soft, and so for the displacements, above all in layers, chains or molecules."}, "notes": ["The force constants are from frozen waves at 8 distinct wavevectors, on a superlattice that is at least 7 Å across.", "The LO–TO splitting is from Born charges and ε∞ found by perturbation theory with r²SCAN.", "The optical frequencies at Γ are without the shift of the longitudinal modes.", "On a superlattice under 10 Å across the displacements may be off by 5% or more, since it has few of the long waves on which they rest.", "The sums over the modes are given whether or not the crystal survives to each temperature, and leave out anharmonicity and thermal expansion.", "An instability between the calculated wavevectors could be missed, as could a weak one to a uniform strain.", "The Debye temperature is that of a Debye spectrum with the same mean frequency, and can lie far from the usual one, which rests on the sound waves.", "Wavevectors q are in the reciprocal axes of the conventional cell.", "The remaining notes are on the crystal's structure and ground state.", "A real form can lie above another if it is made at high pressure or temperature. DFT can also misrank two forms, as r²SCAN puts rutile above anatase, and hcp Co above bcc.", "r²SCAN puts Cu's and Ag's filled d levels too high, so such a compound's gap is typically 0.6 to 1.1 eV too narrow, and can close."], "caution": "The crystal's structure or ground state is in some doubt; see the notes after the results.", "values": {"has_imaginary_modes": false, "highest_frequency_cm-1": 277, "optical_frequencies_at_gamma_cm-1": [25, 28, 39, 41, 48, 53, 55, 55, 66, 69, 72, 78, 85, 87, 94, 94, 115, 117, 119, 126, 128, 131, 132, 141, 145, 152, 156, 156, 165, 169, 173, 175, 179, 181, 181, 184, 184, 194, 195, 200, 201, 249, 251, 259, 264], "highest_longitudinal_frequency_at_gamma_cm-1": 277, "frequencies_at_zone_boundary_cm-1": {"q = (1/2, 0, 1/2)": [22, 22, 42, 42, 45, 45, 59, 59, 63, 63, 77, 77, 95, 95, 102, 102, 117, 117, 117, 117, 134, 134, 140, 140, 145, 145, 151, 151, 152, 152, 155, 155, 163, 163, 176, 176, 180, 180, 183, 183, 190, 190, 196, 196, 245, 245, 247, 247], "q = (0, 0, 1/2)": [22, 22, 27, 27, 31, 31, 43, 43, 54, 54, 62, 62, 67, 67, 82, 82, 90, 90, 102, 102, 110, 110, 128, 128, 138, 138, 151, 151, 152, 152, 163, 163, 165, 165, 180, 180, 180, 180, 189, 189, 196, 196, 225, 225, 253, 253, 268, 268], "q = (1/2, 0, 0)": [22, 22, 41, 41, 45, 45, 61, 61, 62, 62, 76, 76, 92, 92, 101, 101, 116, 116, 122, 122, 131, 131, 141, 141, 146, 146, 149, 149, 155, 155, 157, 157, 159, 159, 174, 174, 177, 177, 187, 187, 190, 190, 196, 196, 239, 239, 252, 252], "q = (0, 1/2, 1/2)": [25, 25, 33, 33, 41, 41, 49, 49, 55, 55, 58, 58, 72, 72, 80, 80, 106, 106, 111, 111, 116, 116, 131, 131, 135, 135, 144, 144, 154, 154, 156, 156, 172, 172, 176, 176, 183, 183, 185, 185, 197, 197, 203, 203, 242, 242, 268, 268], "q = (1/2, 1/2, 0)": [29, 29, 30, 30, 52, 52, 54, 54, 65, 65, 73, 73, 88, 88, 97, 97, 106, 106, 118, 118, 134, 134, 135, 135, 141, 141, 148, 148, 154, 154, 156, 156, 170, 170, 174, 174, 181, 181, 188, 188, 192, 192, 197, 197, 236, 236, 253, 253], "q = (1/2, 1/2, 1/2)": [30, 30, 30, 30, 51, 51, 51, 51, 70, 70, 70, 70, 92, 92, 92, 92, 118, 118, 118, 118, 130, 130, 130, 130, 144, 144, 144, 144, 156, 156, 156, 156, 173, 173, 173, 173, 183, 183, 183, 183, 194, 194, 194, 194, 245, 245, 245, 245], "q = (0, 1/2, 0)": [31, 31, 34, 34, 39, 39, 46, 46, 52, 52, 64, 64, 71, 71, 87, 87, 97, 97, 101, 101, 123, 123, 132, 132, 134, 134, 145, 145, 151, 151, 163, 163, 170, 170, 177, 177, 180, 180, 184, 184, 189, 189, 214, 214, 243, 243, 268, 268]}, "dispersion_cm-1": {"(ζ, 0, 0)": {"ζ = 0": [0, 0, 0, 25, 28, 39, 41, 48, 53, 55, 57, 66, 69, 72, 78, 85, 87, 94, 94, 115, 117, 119, 126, 128, 131, 132, 141, 145, 153, 156, 156, 166, 169, 173, 175, 181, 181, 182, 185, 194, 195, 199, 201, 249, 251, 259, 262, 276], "ζ = 1/4*": [25, 26, 35, 40, 42, 45, 45, 56, 59, 63, 71, 76, 81, 87, 94, 98, 98, 104, 117, 119, 120, 125, 133, 134, 135, 138, 146, 150, 151, 155, 157, 157, 159, 162, 176, 179, 181, 189, 189, 190, 202, 209, 212, 220, 220, 244, 245, 266], "ζ = 1/2": [22, 22, 41, 41, 45, 45, 61, 61, 62, 62, 76, 76, 92, 92, 101, 101, 116, 116, 122, 122, 131, 131, 141, 141, 146, 146, 149, 149, 155, 155, 157, 157, 159, 159, 174, 174, 177, 177, 187, 187, 190, 190, 196, 196, 239, 239, 252, 252]}, "(0, ζ, 0)": {"ζ = 0": [0, 0, 0, 25, 28, 39, 41, 48, 53, 55, 55, 66, 69, 72, 78, 85, 87, 94, 97, 115, 117, 119, 126, 130, 131, 132, 141, 145, 151, 156, 156, 165, 169, 174, 175, 179, 181, 181, 184, 185, 194, 195, 200, 245, 249, 251, 264, 277], "ζ = 1/4*": [23, 25, 27, 29, 35, 42, 44, 51, 53, 55, 57, 61, 62, 73, 79, 85, 89, 97, 104, 112, 113, 128, 129, 130, 133, 136, 141, 143, 151, 156, 157, 163, 166, 175, 176, 178, 181, 182, 182, 186, 191, 192, 206, 229, 247, 248, 263, 274], "ζ = 1/2": [31, 31, 34, 34, 39, 39, 46, 46, 52, 52, 64, 64, 71, 71, 87, 87, 97, 97, 101, 101, 123, 123, 132, 132, 134, 134, 145, 145, 151, 151, 163, 163, 170, 170, 177, 177, 180, 180, 184, 184, 189, 189, 214, 214, 243, 243, 268, 268]}, "(0, 0, ζ)": {"ζ = 0": [0, 0, 0, 25, 28, 39, 41, 48, 53, 55, 55, 66, 69, 72, 78, 85, 87, 94, 94, 115, 117, 119, 126, 128, 131, 132, 141, 146, 151, 156, 165, 165, 169, 173, 179, 180, 181, 181, 184, 194, 194, 200, 201, 237, 249, 259, 264, 271], "ζ = 1/4*": [13, 14, 24, 26, 28, 35, 42, 43, 51, 56, 59, 66, 66, 74, 77, 83, 89, 94, 100, 101, 110, 122, 127, 130, 135, 135, 142, 147, 153, 156, 164, 164, 167, 169, 179, 180, 180, 181, 186, 192, 196, 196, 212, 234, 250, 257, 266, 270], "ζ = 1/2": [22, 22, 27, 27, 31, 31, 43, 43, 54, 54, 62, 62, 67, 67, 82, 82, 90, 90, 102, 102, 110, 110, 128, 128, 138, 138, 151, 151, 152, 152, 163, 163, 165, 165, 180, 180, 180, 180, 189, 189, 196, 196, 225, 225, 253, 253, 268, 268]}}, "density_of_states": {"bin_width_cm-1": 20, "percent_of_modes": [0, 9, 10, 8, 8, 7, 11, 14, 9, 12, 4, 4, 4, 1]}, "mean_frequency_cm-1": 131, "mean_frequency_by_element_cm-1": {"Ag": 67, "Sc": 179, "Se": 139}, "debye_temperature_of_the_mean_frequency_K": 252, "widest_gap_cm-1": 0, "zero_point_energy_meV_per_atom": 24.4, "vibrational_free_energy_meV_per_atom": {"50 K": 23, "100 K": 17, "200 K": -9, "298 K": -46, "600 K": -203, "1000 K": -471}, "vibrational_entropy_J_per_K_mol_atoms": {"50 K": 6.9, "100 K": 16.9, "200 K": 31.4, "298 K": 40.8, "600 K": 57.9, "1000 K": 70.5}, "isochoric_heat_capacity_J_per_K_mol_atoms": {"50 K": 10.3, "100 K": 18.3, "200 K": 22.9, "298 K": 24.0, "600 K": 24.7, "1000 K": 24.9}, "isochoric_specific_heat_at_298_K_J_per_g_K": 0.308, "mean_on_site_force_constant_N_per_m": {"Ag": 39, "Sc": 94, "Se": 101}, "rms_displacement_along_one_axis_at_298_K_Å": {"Ag": 0.183, "Sc": 0.104, "Se": 0.102}, "rms_displacement_along_one_axis_at_0_K_Å": {"Ag": 0.056, "Sc": 0.05, "Se": 0.043}, "rms_displacement_by_axis_at_298_K_Å": {"Ag": {"a": 0.245, "b": 0.128, "c": 0.155}, "Sc": {"a": 0.098, "b": 0.11, "c": 0.104}, "Se": {"a": 0.097, "b": 0.106, "c": 0.103}}}, "structure": {"cell": {"a": 3.988, "b": 6.775, "c": 13.224}, "sites": [["Ag", "4a", 0.0245, 0.2133, 0.3811], ["Sc", "4a", 0.2254, 0.7196, 0.3698], ["Se", "4a", 0.224, 0.5765, 0.7252], ["Se", "4a", 0.2303, 0.9709, 0.531]], "relaxed_in": "r²SCAN", "starting_structure": "a calculated one from the Materials Project"}, "ground_state": {"method": "r²SCAN", "program": "dft", "energy_above_hull_meV_per_atom": 18, "magnetic_order": "none"}, "notes_on_the_results": {"notes": ["For the interpolation, each force constant, apart from the dipoles' part, which is summed by Ewald's method, is shared among its pair's periodic images, with weights that fall as the seventh power of their distance, and the shares are then adjusted to meet Born and Huang's conditions of rotational invariance and zero stress. That leaves the modes at the superlattice's own wavevectors as they were calculated.", "The zone's boundary is listed only where a wave doubles the cell. The softest mode there has 91% of its kinetic energy on Ag, and moves the atoms mostly along a. Ag moves furthest.", "The spectrum has no gap wider than 6 cm⁻¹.", "The dispersion's lines are in the reciprocal axes of the conventional cell, and run from Γ up to the wave that doubles the primitive cell. A point with * is interpolated, which is least sure for the lowest branches, and can make a real mode imaginary, or an imaginary one real. At ζ = 0 the longitudinal modes have their shift for that direction. On a superlattice under 10 Å across, a low mode with * can be off by half or more, as one was in our test of HfVGe.", "The remaining notes are on the crystal's structure and ground state.", "Another structure of this formula, one from the Materials Project in space group P-3m1, lies 18 meV per atom below the crystal."]}, "run_times": {"this_property": ["r²SCAN single point (16 atoms, 64 k-points): 50 s on 4 vCPUs (AMD EPYC).", "r²SCAN single point, 108 runs: from 10 s (16 atoms, 64 k-points) to 45 s (32 atoms, 32 k-points) on 16 vCPUs, summing to 52 min.", "r²SCAN DFPT permittivity and Born charges with their ground state (16 atoms, 64 k-points, further k-points of its own for the field's response): 68 s on 16 vCPUs (AMD EPYC).", "phonopy, phonon spectrum and thermal properties from given force constants (16 atoms): 3 s on 4 vCPUs (AMD EPYC).", "phonopy, phonon spectrum and thermal properties from given force constants (16 atoms): 10 s on 1 vCPU (Intel Xeon).", "phonopy, phonon density of states from given force constants (16 atoms): 2 s on 1 vCPU (Intel Xeon).", "phonopy, phonon dispersion from given force constants (16 atoms): 1 s on 1 vCPU (Intel Xeon).", "Together these used 14 vCPU-hours."]}}